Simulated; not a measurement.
{"series": "Rh through monolayer 1H-MoS₂ with no defect, under biaxial tension", "what_changes": "the strain", "about": "These values are gathered from the members' own records, and the series may have further members that aren't given here. A pair of members is compared in the methods that have both. The methods disagree on it if two put it in opposite orders, each by more than any stated margin, and it's otherwise too close to tell if one is within that margin. Signs are counted likewise. A percentage is null where the mean size is within the margin. Agreement between methods doesn't show that they're right.", "quantities": [{"quantity": "the barrier for one neutral atom to pass through, from where it lands on the upper face (0 where it falls into the opening; a low one can hide a deep trap, as it leaves out the energy to get away), in eV", "methods_and_checks": ["Plane-wave PAW DFT in our DFT code, on a neutral, free-standing sheet. r²SCAN+rVV10 (in TaS₂ and NbS₂, rev-vdW-DF2) relaxed the minima and paths, which the learned potential PET-MAD-S 1.6 proposed, and the other functionals are single points at its structures. The barriers are unchecked, as we found no measured one for a metal's passage through a known opening. Against related measurements, mostly on supported sheets or bulk crystals, r²SCAN+rVV10 missed two of our marks. Taking a top under the free atom's energy plus 0.3 eV as passable, it gave 4 of 5 reported outcomes (3 of them inferred with DFT's help), but not the only one that was blocked, Au at bilayer silica. For K on graphene it gave a binding 46% (0.46 eV) stronger, and a height just over 7% lower, than those on graphite, against marks of 25% and 7%. It met our marks on 6 bond lengths in graphene's holes (1.2% off on average; 4 are EXAFS fits of N-doped carbon powders) and on adatoms' sites and magnetism (5 of 6 right, but not Co's site). The search can miss a lower path or minimum. A second one, with other random starts and twice the effort, moved 5 of 58 random cases' barriers by over 0.1 eV: one down by 0.4 eV (53%), and four up by 8 to 14%. Another learned potential led DFT to a barrier over 0.1 eV lower in 2 of 27 (by 4 to 5%), and to such a deeper minimum in 1 of 28 (by 7% of its binding). Cells about twice as large moved 10 barriers by 0.05 eV on average (1.5% of their mean, but 45% of the smallest), and their binding energies by up to 7%, though the cases that depend most on the k-mesh weren't among them. In 4 cases VASP, on the same structures, differed by up to 0.02 eV in the barrier (at most 8%) and up to 0.13 eV in the binding energy (29% of that one)."], "members": [{"member": "0%", "r²SCAN+rVV10": 4.11, "HSE06+rVV10": 3.83, "rev-vdW-DF2": 4.01, "RPBE": 4.44}, {"member": "2%", "r²SCAN+rVV10": 2.91, "HSE06+rVV10": 2.68, "rev-vdW-DF2": 2.82, "RPBE": 3.17}, {"member": "4%", "r²SCAN+rVV10": 1.93, "HSE06+rVV10": 1.58, "rev-vdW-DF2": 1.95, "RPBE": 2.29}, {"member": "6%", "note": "A trap lies on the path, out of which the atom has to climb about 1.3 eV in r²SCAN+rVV10, more than the barrier from above.", "r²SCAN+rVV10": 1.04, "HSE06+rVV10": 0.5, "rev-vdW-DF2": 1.16, "RPBE": 1.49}], "agreement": {"margin": 0.1, "all methods": {"on_each_member's_sign": {"agree": 4, "disagree": 0}, "on_each_pair's_order": {"agree": 6, "disagree": 0}}, "HSE06+rVV10 against r²SCAN+rVV10": {"on_each_member's_sign": {"agree": 4, "disagree": 0}, "on_each_pair's_order": {"agree": 6, "disagree": 0}, "mean_difference": -0.35, "mean_absolute_difference_as_percent_of_the_mean_size": 14.0, "mean_absolute_difference_in_changes_between_members_as_percent_of_their_mean_size": 9.8}, "rev-vdW-DF2 against r²SCAN+rVV10": {"on_each_member's_sign": {"agree": 4, "disagree": 0}, "on_each_pair's_order": {"agree": 6, "disagree": 0}, "mean_difference": -0.0125, "mean_absolute_difference_as_percent_of_the_mean_size": 3.3, "mean_absolute_difference_in_changes_between_members_as_percent_of_their_mean_size": 7.6}, "RPBE against r²SCAN+rVV10": {"on_each_member's_sign": {"agree": 4, "disagree": 0}, "on_each_pair's_order": {"agree": 6, "disagree": 0}, "mean_difference": 0.35, "mean_absolute_difference_as_percent_of_the_mean_size": 14.0, "mean_absolute_difference_in_changes_between_members_as_percent_of_their_mean_size": 5.9}}}, {"quantity": "the atom's binding energy in the deepest minimum that was found at the opening with the sheet's atoms in their places, from the free atom (positive where it binds), in eV", "methods_and_checks": ["Plane-wave PAW DFT in our DFT code, on a neutral, free-standing sheet. r²SCAN+rVV10 (in TaS₂ and NbS₂, rev-vdW-DF2) relaxed the minima and paths, which the learned potential PET-MAD-S 1.6 proposed, and the other functionals are single points at its structures. The barriers are unchecked, as we found no measured one for a metal's passage through a known opening. Against related measurements, mostly on supported sheets or bulk crystals, r²SCAN+rVV10 missed two of our marks. Taking a top under the free atom's energy plus 0.3 eV as passable, it gave 4 of 5 reported outcomes (3 of them inferred with DFT's help), but not the only one that was blocked, Au at bilayer silica. For K on graphene it gave a binding 46% (0.46 eV) stronger, and a height just over 7% lower, than those on graphite, against marks of 25% and 7%. It met our marks on 6 bond lengths in graphene's holes (1.2% off on average; 4 are EXAFS fits of N-doped carbon powders) and on adatoms' sites and magnetism (5 of 6 right, but not Co's site). The search can miss a lower path or minimum. A second one, with other random starts and twice the effort, moved 5 of 58 random cases' barriers by over 0.1 eV: one down by 0.4 eV (53%), and four up by 8 to 14%. Another learned potential led DFT to a barrier over 0.1 eV lower in 2 of 27 (by 4 to 5%), and to such a deeper minimum in 1 of 28 (by 7% of its binding). Cells about twice as large moved 10 barriers by 0.05 eV on average (1.5% of their mean, but 45% of the smallest), and their binding energies by up to 7%, though the cases that depend most on the k-mesh weren't among them. In 4 cases VASP, on the same structures, differed by up to 0.02 eV in the barrier (at most 8%) and up to 0.13 eV in the binding energy (29% of that one)."], "members": [{"member": "0%", "r²SCAN+rVV10": 2.98, "HSE06+rVV10": 2.64, "rev-vdW-DF2": 3.29, "RPBE": 2.35}, {"member": "2%", "r²SCAN+rVV10": 3.09, "HSE06+rVV10": 2.75, "rev-vdW-DF2": 3.39, "RPBE": 2.46}, {"member": "4%", "r²SCAN+rVV10": 3.22, "HSE06+rVV10": 2.85, "rev-vdW-DF2": 3.56, "RPBE": 2.61}, {"member": "6%", "note": "In its deepest minimum the guest has opened a bond of the sheet, and pushed one Mo 1.6 Å from its site. That minimum still counts, as each atom keeps at least half of its bonds.", "r²SCAN+rVV10": 3.7, "HSE06+rVV10": 4.01, "rev-vdW-DF2": 3.84, "RPBE": 2.5}], "agreement": {"margin": 0.1, "all methods": {"on_each_member's_sign": {"agree": 4, "disagree": 0}, "on_each_pair's_order": {"agree": 2, "disagree": 1, "too_close_to_tell": 3}}, "HSE06+rVV10 against r²SCAN+rVV10": {"on_each_member's_sign": {"agree": 4, "disagree": 0}, "on_each_pair's_order": {"agree": 5, "disagree": 0, "too_close_to_tell": 1}, "mean_difference": -0.185, "mean_absolute_difference_as_percent_of_the_mean_size": 10.5, "mean_absolute_difference_in_changes_between_members_as_percent_of_their_mean_size": 89.1}, "rev-vdW-DF2 against r²SCAN+rVV10": {"on_each_member's_sign": {"agree": 4, "disagree": 0}, "on_each_pair's_order": {"agree": 5, "disagree": 0, "too_close_to_tell": 1}, "mean_difference": 0.272, "mean_absolute_difference_as_percent_of_the_mean_size": 8.4, "mean_absolute_difference_in_changes_between_members_as_percent_of_their_mean_size": 26.6}, "RPBE against r²SCAN+rVV10": {"on_each_member's_sign": {"agree": 4, "disagree": 0}, "on_each_pair's_order": {"agree": 4, "disagree": 1, "too_close_to_tell": 1}, "mean_difference": -0.768, "mean_absolute_difference_as_percent_of_the_mean_size": 23.6, "mean_absolute_difference_in_changes_between_members_as_percent_of_their_mean_size": 77.3}}}]}